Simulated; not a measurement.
{"formula": "CrTa2O6", "space_group": "P2_1/c", "property": "infrared spectrum", "method": {"name": "r²SCAN+U (U = 1 eV on Cr), from the harmonic vibrations at Γ and the Born charges, with those charges from Berry phases, and with the electronic permittivity in HSE06", "program": "dft", "known_error": "In our tests of r²SCAN on 200 measured infrared and Raman lines of 41 crystals, half of the frequencies were within 1.6% and nine in ten within 7%, soft ones worst, but no intensity was compared with a measurement; none of those tests was on a magnet."}, "notes": ["In our tests HSE06's electronic permittivity was 5% below the measured one in MnO, and 7 to 25% below PBEsol+U's in four oxides.", "By symmetry, the optical modes are 12Ag + 12Bg, seen in Raman spectra alone; and 14Au + 13Bu, seen in infrared spectra alone.", "Only a few kinds of bond are examined in naming a mode's motion, so it may also stretch others.", "The lines are at their harmonic, transverse frequencies. Stability away from Γ wasn't calculated. Intensities are areas, averaged over directions and for a mole of the formula as it's written. A relative one has the largest as 100, and is null where symmetry forbids the line. Brackets give the direction of the field that is absorbed. Only the main shares of the kinetic energy are given.", "The values leave out spin–orbit coupling.", "The remaining notes are on the crystal's structure and ground state.", "In our tests on oxides, the gap in r²SCAN with a U missed measured ones by 0.5 eV on average, and was about as often too wide as too narrow.", "r²SCAN+U can choose the wrong magnetic order, or give one to a crystal that really has none."], "caution": "Some of these results are doubtful; see the notes after them.", "values": {"infrared_active_lines": 27, "strongest_line_cm-1": 323, "its_intensity_km_per_mol": 1980, "total_intensity_km_per_mol": 14581, "highest_polar_longitudinal_frequency_cm-1": 880, "lines": [{"frequency_cm-1": 46, "symmetry": "Ag", "relative_intensity": null, "raman_active": true, "kinetic_energy": "Ta 99%"}, {"frequency_cm-1": 48, "symmetry": "Bg", "relative_intensity": null, "raman_active": true, "kinetic_energy": "Ta 99%"}, {"frequency_cm-1": 124, "symmetry": "Au (∥ b)", "relative_intensity": 0, "raman_active": false, "kinetic_energy": "Ta 81%"}, {"frequency_cm-1": 129, "symmetry": "Ag", "relative_intensity": null, "raman_active": true, "kinetic_energy": "O 98%"}, {"frequency_cm-1": 138, "symmetry": "Au (∥ b)", "relative_intensity": 1, "raman_active": false, "kinetic_energy": "Cr 45%, Ta 42%"}, {"frequency_cm-1": 141, "symmetry": "Bu (⊥ b)", "relative_intensity": 1, "raman_active": false, "kinetic_energy": "Ta 47%, Cr 44%"}, {"frequency_cm-1": 161, "symmetry": "Bg", "relative_intensity": null, "raman_active": true, "kinetic_energy": "Ta 58%, O 42%"}, {"frequency_cm-1": 170, "symmetry": "Ag", "relative_intensity": null, "raman_active": true, "kinetic_energy": "Ta 61%, O 39%"}, {"frequency_cm-1": 188, "symmetry": "Au (∥ b)", "relative_intensity": 9, "raman_active": false, "kinetic_energy": "O 85%"}, {"frequency_cm-1": 196, "symmetry": "Bg", "relative_intensity": null, "raman_active": true, "kinetic_energy": "Ta 89%"}, {"frequency_cm-1": 207, "symmetry": "Bu (⊥ b)", "relative_intensity": 38, "raman_active": false, "kinetic_energy": "Cr 47%, Ta 31%, O 22%"}, {"frequency_cm-1": 208, "symmetry": "Au (∥ b)", "relative_intensity": 46, "raman_active": false, "kinetic_energy": "Cr 38%, Ta 34%, O 28%"}, {"frequency_cm-1": 227, "symmetry": "Bg", "relative_intensity": null, "raman_active": true, "kinetic_energy": "O 100%"}, {"frequency_cm-1": 227, "symmetry": "Bu (⊥ b)", "relative_intensity": 49, "raman_active": false, "kinetic_energy": "O 47%, Cr 42%"}, {"frequency_cm-1": 228, "symmetry": "Ag", "relative_intensity": null, "raman_active": true, "kinetic_energy": "Ta 98%"}, {"frequency_cm-1": 236, "symmetry": "Ag", "relative_intensity": null, "raman_active": true, "kinetic_energy": "O 69%, Ta 31%"}, {"frequency_cm-1": 236, "symmetry": "Au (∥ b)", "relative_intensity": 26, "raman_active": false, "kinetic_energy": "Cr 42%, O 38%, Ta 20%"}, {"frequency_cm-1": 244, "symmetry": "Bg", "relative_intensity": null, "raman_active": true, "kinetic_energy": "O 73%, Ta 27%"}, {"frequency_cm-1": 259, "symmetry": "Bu (⊥ b)", "relative_intensity": 65, "raman_active": false, "kinetic_energy": "Cr 40%, O 32%, Ta 28%"}, {"frequency_cm-1": 261, "symmetry": "Bu (⊥ b)", "relative_intensity": 43, "raman_active": false, "kinetic_energy": "Cr 53%, O 30%, Ta 16%"}, {"frequency_cm-1": 267, "symmetry": "Au (∥ b)", "relative_intensity": 33, "raman_active": false, "kinetic_energy": "Cr 54%, O 41%"}, {"frequency_cm-1": 276, "symmetry": "Au (∥ b)", "relative_intensity": 2, "raman_active": false, "kinetic_energy": "Cr 67%, Ta 22%"}, {"frequency_cm-1": 301, "symmetry": "Bu (⊥ b)", "relative_intensity": 8, "raman_active": false, "kinetic_energy": "O 87%"}, {"frequency_cm-1": 304, "symmetry": "Au (∥ b)", "relative_intensity": 0, "raman_active": false, "kinetic_energy": "O 89%"}, {"frequency_cm-1": 316, "symmetry": "Ag", "relative_intensity": null, "raman_active": true, "kinetic_energy": "O 100%"}, {"frequency_cm-1": 323, "symmetry": "Bu (⊥ b)", "relative_intensity": 100, "raman_active": false, "kinetic_energy": "O 54%, Cr 38%", "motion": "stretches Cr–O and Ta–O"}, {"frequency_cm-1": 351, "symmetry": "Ag", "relative_intensity": null, "raman_active": true, "kinetic_energy": "O 95%", "motion": "stretches Cr–O"}, {"frequency_cm-1": 385, "symmetry": "Bg", "relative_intensity": null, "raman_active": true, "kinetic_energy": "O 86%", "motion": "stretches Cr–O"}, {"frequency_cm-1": 403, "symmetry": "Au (∥ b)", "relative_intensity": 3, "raman_active": false, "kinetic_energy": "O 93%", "motion": "stretches Cr–O"}, {"frequency_cm-1": 406, "symmetry": "Bu (⊥ b)", "relative_intensity": 2, "raman_active": false, "kinetic_energy": "O 99%"}, {"frequency_cm-1": 417, "symmetry": "Bg", "relative_intensity": null, "raman_active": true, "kinetic_energy": "O 100%"}, {"frequency_cm-1": 425, "symmetry": "Bu (⊥ b)", "relative_intensity": 17, "raman_active": false, "kinetic_energy": "O 90%", "motion": "stretches Cr–O"}, {"frequency_cm-1": 435, "symmetry": "Ag", "relative_intensity": null, "raman_active": true, "kinetic_energy": "O 99%", "motion": "stretches Ta–O"}, {"frequency_cm-1": 439, "symmetry": "Au (∥ b)", "relative_intensity": 0, "raman_active": false, "kinetic_energy": "O 91%", "motion": "stretches Cr–O"}, {"frequency_cm-1": 451, "symmetry": "Bg", "relative_intensity": null, "raman_active": true, "kinetic_energy": "O 99%", "motion": "stretches Ta–O"}, {"frequency_cm-1": 463, "symmetry": "Ag", "relative_intensity": null, "raman_active": true, "kinetic_energy": "O 99%"}, {"frequency_cm-1": 485, "symmetry": "Bg", "relative_intensity": null, "raman_active": true, "kinetic_energy": "O 95%", "motion": "stretches Cr–O and Ta–O"}, {"frequency_cm-1": 493, "symmetry": "Bu (⊥ b)", "relative_intensity": 82, "raman_active": false, "kinetic_energy": "O 95%", "motion": "stretches Ta–O"}, {"frequency_cm-1": 502, "symmetry": "Au (∥ b)", "relative_intensity": 92, "raman_active": false, "kinetic_energy": "O 94%", "motion": "stretches Ta–O"}, {"frequency_cm-1": 538, "symmetry": "Bu (⊥ b)", "relative_intensity": 18, "raman_active": false, "kinetic_energy": "O 98%", "motion": "stretches Ta–O and Cr–O"}, {"frequency_cm-1": 561, "symmetry": "Ag", "relative_intensity": null, "raman_active": true, "kinetic_energy": "O 100%", "motion": "stretches Ta–O"}, {"frequency_cm-1": 563, "symmetry": "Bg", "relative_intensity": null, "raman_active": true, "kinetic_energy": "O 100%", "motion": "stretches Ta–O"}, {"frequency_cm-1": 564, "symmetry": "Au (∥ b)", "relative_intensity": 33, "raman_active": false, "kinetic_energy": "O 99%", "motion": "stretches Ta–O"}, {"frequency_cm-1": 565, "symmetry": "Bu (⊥ b)", "relative_intensity": 41, "raman_active": false, "kinetic_energy": "O 99%", "motion": "stretches Ta–O"}, {"frequency_cm-1": 618, "symmetry": "Au (∥ b)", "relative_intensity": 14, "raman_active": false, "kinetic_energy": "O 100%", "motion": "stretches Ta–O"}, {"frequency_cm-1": 630, "symmetry": "Ag", "relative_intensity": null, "raman_active": true, "kinetic_energy": "O 100%", "motion": "stretches Ta–O"}, {"frequency_cm-1": 640, "symmetry": "Bg", "relative_intensity": null, "raman_active": true, "kinetic_energy": "O 95%", "motion": "stretches Ta–O and Cr–O"}, {"frequency_cm-1": 644, "symmetry": "Ag", "relative_intensity": null, "raman_active": true, "kinetic_energy": "O 99%", "motion": "stretches Ta–O and Cr–O"}, {"frequency_cm-1": 649, "symmetry": "Au (∥ b)", "relative_intensity": 2, "raman_active": false, "kinetic_energy": "O 93%", "motion": "stretches Ta–O"}, {"frequency_cm-1": 847, "symmetry": "Bu (⊥ b)", "relative_intensity": 11, "raman_active": false, "kinetic_energy": "O 100%", "motion": "stretches Ta–O"}, {"frequency_cm-1": 863, "symmetry": "Bg", "relative_intensity": null, "raman_active": true, "kinetic_energy": "O 98%", "motion": "stretches Ta–O"}]}, "structure": {"cell": {"a": 4.748, "b": 4.756, "c": 10.319, "beta": 116.14}, "sites": [["Cr", "2a", 0, 0, 0], ["Ta", "4e", 0.3322, 0.0163, 0.3326], ["O", "4e", 0.0266, 0.1867, 0.8264], ["O", "4e", 0.3103, 0.6893, 0.9989], ["O", "4e", 0.3913, 0.226, 0.1839]], "relaxed_in": "r²SCAN+U (U = 1 eV on Cr)", "starting_structure": "a calculated one from the Materials Project"}, "ground_state": {"method": "r²SCAN+U", "program": "dft", "energy_above_hull_meV_per_atom": 22, "magnetic_order": "antiferromagnetic"}, "notes_on_the_results": {"notes": ["The second strongest line, at 502 cm⁻¹, is 92% as strong as the strongest, so a small error could make them change places.", "The Born charges, as means over directions and each element's atoms, are 2.27 for Cr, 7.57 for Ta and −2.90 for O. A line's dipole needn't follow from the mean Born charges, since their principal values run from 1.66 to 2.86 for Cr and from −6.12 to −1.18 for O.", "The remaining notes are on the crystal's structure and ground state.", "The lowest calculated mixture of competing phases rests on the fitted energy of Cr, with which that metal's compounds are usually off by 0.1 eV for each of its atoms, and seldom by over 0.3. Alloys and other metal-rich compounds of Cr are left out in r²SCAN+U, and one of them might lower the mixture."]}, "run_times": {"this_property": ["r²SCAN+U finite-difference Γ-point phonons with their ground state (18 atoms, 180 k-points, spin-polarised): 37 min on 16 vCPUs (Intel Xeon).", "r²SCAN+U single point with Berry-phase polarisation, 28 runs (18 atoms, 256 k-points, spin-polarised): 71 s to 3.0 min each on 16 vCPUs (Intel Xeon), summing to 43 min.", "HSE06 single point (18 atoms, 40 k-points, spin-polarised): 7.2 min on 16 vCPUs (Intel Xeon).", "HSE06 DFPT permittivity and Born charges with their ground state (18 atoms, 40 k-points, further k-points of its own for the field's response, spin-polarised): 11 min on 32 vCPUs (Intel Xeon).", "Together these used 30 vCPU-hours."]}}